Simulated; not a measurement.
{"formula": "Hf5In2", "space_group": "C2/m", "property": "plasma frequency and Fermi velocity", "method": {"name": "r²SCAN", "program": "The DFT code and BoltzTraP2 26.3.1", "known_error": "In our tests on 28 metals, its plasma frequencies missed the measured ones by 13% in the median and were mostly too high, most of all in the magnets Fe and FeSn, at 1.7 and 2.6 times the measured."}, "notes": ["BoltzTraP2 interpolated the bands from 946 irreducible k-points. The sums over the Fermi surface are at 300 K, without spin–orbit coupling. The plasma frequency is Drude's, unscreened. All electrons are taken to have one mean free path λ, which isn't calculated. Correlations that make electrons heavier are left out."], "structure": {"cell": {"a": 13.511, "b": 3.157, "c": 7.745, "beta": 111.16}, "sites": [["Hf", "2a", 0, 0, 0], ["Hf", "4i", 0.145, 0, 0.43], ["Hf", "4i", 0.2813, 0, 0.8467], ["In", "4i", 0.4277, 0, 0.2753]], "relaxed_in": "r²SCAN", "starting_structure": "a calculated one from the Alexandria database"}, "values": {"plasma_frequency_eV": 2.95, "rms_fermi_velocity_1e5_m_per_s": 2.97, "resistivity_times_mean_free_path_1e-16_ohm_m2": 18.1, "lowest_plasma_frequency_eV": 2.31, "highest_plasma_frequency_eV": 3.56, "resistivity_times_mean_free_path_along_best_axis_1e-16_ohm_m2": 14.0, "resistivity_times_mean_free_path_along_worst_axis_1e-16_ohm_m2": 26.0}, "ground_state": {"method": "r²SCAN", "program": "dft", "energy_above_hull_meV_per_atom": 49, "magnetic_order": "none"}, "notes_on_the_results": {"notes": ["The plasma frequency is 3.56 eV along b, 2.85 at 6° from the normal to the bc plane and 2.31 at 6° from c, with a root mean square of 2.95. On their own k-mesh, these sums have 0.83 states per eV and atom at the Fermi level.", "The resistivity times λ is 14.0 × 10⁻¹⁶ Ω m² along b, 18.0 at 6° from the normal to the bc plane and 26.0 at 6° from c, with a harmonic mean of 18.1."]}, "run_times": {"this_property": ["r²SCAN single point with band energies, 5 runs (7 atoms, 300 k-points): from 11 s (bands at 138 k-points) to 24 s (bands at 946 k-points) on 16 vCPUs, summing to 91 s.", "BoltzTraP2, band interpolation and Boltzmann transport, 3 runs (7 atoms, 6 bands): from 3 s (138 irreducible k-points) to 7 s (946 irreducible k-points) on 4 vCPUs (AMD EPYC), summing to 15 s.", "Together these used 25 vCPU-minutes."]}}